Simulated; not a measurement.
{"formula": "Nb12O29", "space_group": "C2/m", "property": "surface energy and work function", "of": {"face": "(2 0 -1)", "termination": "O (out of NbO), with Nb (out of NbO2) at 0.55 Å, 2 O (out of NbO2) at 1.13 Å, Nb (out of NbO) at 1.69 Å and 2 O at 2.10 Å beneath it as cut"}, "method": {"name": "r²SCAN on a slab", "program": "dft", "known_error": "In our r²SCAN tests on four faces of Fe and Ni, work functions were 0.25 to 1.0 eV too low, and Fe's mean surface energy matched measurement; other magnets' are untested."}, "notes": ["The slab was started in the crystal's magnetic order, and no other was tried at the face.", "The surface stress is rough: in our test on one face of a metal, it went from 0.8 to 1.9 N/m with the mesh and the thickness.", "The cut isn't flat, but goes round some atoms.", "The cut breaks 17.3 Nb–O (2.26 to 2.38 Å) bonds per nm², for the two new faces together.", "The slab is bare and stoichiometric. A learned potential (PET-OMat) chose its cut and starting positions, from which r²SCAN relaxed it. A reconstruction may have been missed, and no other thickness was tried.", "The remaining notes are on the crystal's structure and ground state.", "Without a U, r²SCAN can turn an insulating oxide or halide with moments into a metal.", "r²SCAN can give a metal moments that are too large, or that the real one lacks, and can choose the wrong order."], "caution": "The crystal's structure or ground state is in some doubt; see the notes after the results.", "structure": {"cell": {"a": 20.845, "b": 3.812, "c": 15.786, "beta": 113.1}, "sites": [["Nb", "4i", 0.0386, 0, 0.1305], ["Nb", "4i", 0.0669, 0, 0.6016], ["Nb", "4i", 0.1191, 0, 0.4032], ["Nb", "4i", 0.1447, 0, 0.871], ["Nb", "4i", 0.2228, 0, 0.1324], ["Nb", "4i", 0.3011, 0, 0.4002], ["O", "2a", 0, 0, 0], ["O", "4i", 0.031, 0, 0.4385], ["O", "4i", 0.0567, 0, 0.8672], ["O", "4i", 0.0771, 0, 0.2831], ["O", "4i", 0.0992, 0, 0.7235], ["O", "4i", 0.1377, 0, 0.1385], ["O", "4i", 0.1659, 0, 0.5729], ["O", "4i", 0.1895, 0, 0.0013], ["O", "4i", 0.2184, 0, 0.4163], ["O", "4i", 0.249, 0, 0.8586], ["O", "4i", 0.2704, 0, 0.2776], ["O", "4i", 0.3336, 0, 0.1396], ["O", "4i", 0.3664, 0, 0.5563], ["O", "4i", 0.4131, 0, 0.413], ["O", "4i", 0.4547, 0, 0.8508]], "relaxed_in": "r²SCAN", "starting_structure": "a calculated one from the Materials Project", "slab": {"atoms": 82, "thickness_A": 20.0, "surface_cell": {"a": 3.81, "b": 15.24, "gamma": 82.8}}}, "values": {"surface_energy_J_per_m2": 0.79, "work_function_eV": 3.5, "tensile_surface_stress_averaged_over_directions_N_per_m": 3.6, "outer_atoms_move_out_from_slab_middle_A": {"O": 0.01}}, "ground_state": {"method": "r²SCAN", "program": "dft", "energy_above_hull_meV_per_atom": 0, "magnetic_order": "ferromagnetic", "kind_of_order_is_decided_in_this_method": false}, "notes_on_the_results": {"notes": ["The remaining notes are on the crystal's structure and ground state.", "The magnetic order is undecided, since the lowest states are too close to rank with confidence.", "The ground state's Fermi level lies about 0.7 eV above a gap of about 2.2 eV, with 2 electrons between them for every 41 atoms."]}, "run_times": {"this_property": ["The learned potential PET-OMat, first guess at the structure, which DFT may not use (41 atoms): 14 s on 4 vCPUs (Intel Xeon).", "The learned potential PET-OMat, screening and relaxations of candidate slabs, 4 runs: from 2.0 min (at most 96 atoms, 1 face) to 17 min (at most 173 atoms, 7 faces) on 16 vCPUs (AMD EPYC), summing to 34 min.", "r²SCAN relaxation in a fixed cell, 3 runs (spin-polarised, cell with vacuum): from 2.0 min (41 atoms, 40 k-points, 5 steps) to 4.8 min (82 atoms, 30 k-points, 6 steps) on 16 vCPUs (AMD EPYC), summing to 11 min.", "r²SCAN single point, 6 runs (spin-polarised): from 1.7 min (41 atoms, 90 k-points, cell with vacuum) to 7.6 min (82 atoms, 60 k-points, cell with vacuum) on 16 vCPUs (AMD EPYC), summing to 30 min.", "Together these used 20 vCPU-hours.", "These runs were for 3 cuts of its faces together."]}}